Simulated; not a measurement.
{"formula": "Fe2PaTiO6", "space_group": "P1", "property": "magnetic ground state among collinear orders", "method": {"name": "r²SCAN+U (U = 2.5 eV on Fe and 1.4 eV on Ti)", "program": "dft", "known_error": "On oxides and halides with a U in our tests, it told rightly whether a magnet has a net moment or is an antiferromagnet in 158 of 184, missed measured ordered moments by 0.3 μB on average, and gave an order to 10 of 11 that really have none."}, "notes": ["The moments are spins alone, and a site's is that within a sphere whose radius is about 0.4 of its atom's shortest bond.", "A label such as Fe1 counts that element's sites, in the structure's order.", "The values with spin–orbit coupling rest on a further run, with no atom moved and the spins started along c. All the others leave it out.", "Few compounds of Pa have been made, so a missing competing phase is likelier than usual.", "In our tests on oxides, the gap in r²SCAN with a U missed measured ones by 0.5 eV on average, and was about as often too wide as too narrow."], "caution": "Some of these results are doubtful; see the notes after them.", "structure": {"cell": {"a": 5.322, "b": 5.423, "c": 5.726, "alpha": 61.8, "beta": 90.29, "gamma": 60.83}, "sites": [["Fe", "1a", 0, 0, 0], ["Fe", "1a", 0.4961, 0.0158, 0.4967], ["Pa", "1a", 0.2893, 0.4339, 0.8775], ["Ti", "1a", 0.7887, 0.4319, 0.3824], ["O", "1a", 0.0897, 0.2377, 0.1835], ["O", "1a", 0.1736, 0.225, 0.6765], ["O", "1a", 0.4181, 0.5324, 0.1839], ["O", "1a", 0.5875, 0.5382, 0.6677], ["O", "1a", 0.7028, 0.9157, 0.1722], ["O", "1a", 0.8795, 0.9389, 0.6661]], "relaxed_in": "r²SCAN+U (U = 2.5 eV on Fe and 1.4 eV on Ti)", "starting_structure": "a calculated one from the Alexandria database"}, "values": {"magnetic_order": "ferrimagnetic", "kind_of_order_is_decided_in_this_method": true, "net_moment_μB_per_formula_unit": 1.0, "magnetisation_T": 0.096, "site_moments_μB": {"Fe1": -3.35, "Fe2": 3.39, "Pa": 0.05, "Ti": 0.66}, "with_spin_orbit": {"sizes_of_spin_moments_μB": {"Fe": 3.37, "Ti": 0.66}, "net_spin_moment_μB_per_formula_unit": 1.0}, "without_it_on_the_same_k_points": {"sizes_of_spin_moments_μB": {"Fe": 3.37, "Ti": 0.66}, "net_spin_moment_μB_per_formula_unit": 1.0}, "list_of_orders": [{"order": "the ground state's order (spins opposed in all of the Fe1–Ti pairs at 2.98 Å, none of the Fe2–Ti pairs at 3.17 Å, all of the Fe1–Fe2 pairs at 3.89 Å, all at 3.91 Å and all at 3.93 Å)", "energy_meV_per_magnetic_atom": -28}, {"order": "spins opposed in all of the Fe1–Ti pairs at 2.98 Å, 1/3 of the Fe2–Ti pairs at 3.17 Å, all of the Fe1–Fe2 pairs at 3.89 Å, none at 3.91 Å and 1/3 at 3.93 Å", "energy_meV_per_magnetic_atom": -21}, {"order": "spins opposed in all of the Fe1–Ti pairs at 2.98 Å, 1/3 of the Fe2–Ti pairs at 3.17 Å, none of the Fe1–Fe2 pairs at 3.89 Å, all at 3.91 Å and 2/3 at 3.93 Å", "energy_meV_per_magnetic_atom": -21}, {"order": "Fe opposed to Ti (spins opposed in all of the Fe1–Ti pairs at 2.98 Å, all of the Fe2–Ti pairs at 3.17 Å, none of the Fe1–Fe2 pairs at 3.89 Å, none at 3.91 Å and none at 3.93 Å)", "energy_meV_per_magnetic_atom": -7.9}, {"order": "parallel spins", "energy_meV_per_magnetic_atom": 0}]}, "ground_state": {"method": "r²SCAN+U", "program": "dft", "energy_above_hull_meV_per_atom": 115}, "notes_on_the_results": {"notes": ["By their coarse meshes of k-points, the list's energies can be several meV off.", "The lowest calculated mixture of competing phases rests on the fitted energy of Fe, with which that metal's compounds are usually off by 0.1 eV for each of its atoms, and seldom by over 0.3. Alloys and other metal-rich compounds of Fe are left out in r²SCAN+U, and one of them might lower the mixture.", "Spins are opposed in all of the Fe1–Ti pairs at 2.97 Å and in none of the Fe2–Ti pairs at 3.16 Å.", "This is the lowest state found from 33 collinear starts. The list's distances and energies, per Fe or Ti atom, are from rougher runs with fewer k-points, on the structure relaxed from parallel spins. With the two compared states relaxed and with the full k-points, this state lies 29 meV per Fe or Ti atom below parallel spins. The list leaves out further states, from −18.3 up.", "The electrons with a U may settle in several states, and this is the lowest that a search found in this cell."]}}